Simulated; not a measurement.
{"formula": "NH4FePO4·H2O", "space_group": "Pc", "property": "Raman spectrum", "method": {"name": "harmonic modes at Γ, from force constants by displacements in r²SCAN+U+rVV10", "program": "The DFT code, with our own scripts for the modes and their symmetries", "known_error": "In our tests on 11 magnets with a gap, ten of them with a U, half of 62 measured Raman lines were met within 1.2%, and nine in ten within 3.8%."}, "notes": ["Only a few kinds of bond are examined in naming a mode's motion, so it may also stretch others.", "Scattering by magnons is left out.", "Wavevectors q are in the reciprocal axes of the conventional cell.", "The remaining notes are on the crystal's structure and ground state.", "In our tests on oxides, the gap in r²SCAN with a U missed measured ones by 0.5 eV on average, and was about as often too wide as too narrow.", "r²SCAN+U+rVV10 can choose the wrong magnetic order, or give one to a crystal that really has none.", "With a U, an order of the d orbitals can distort a crystal far more than it really does."], "caution": "Some of these results are doubtful; see the notes after them.", "structure": {"cell": {"a": 4.783, "b": 8.753, "c": 7.186, "beta": 128.32}, "sites": [["N", "2a", 0, 0.0298, 0], ["H", "2a", 0.1129, 0.1113, 0.1294], ["H", "2a", 0.1993, 0.0323, 0.5151], ["H", "2a", 0.3421, 0.2915, 0.8522], ["H", "2a", 0.5227, 0.3069, 0.1232], ["H", "2a", 0.8352, 0.0808, 0.8338], ["H", "2a", 0.8423, 0.0421, 0.5157], ["Fe", "2a", 0.8782, 0.4777, 0.0147], ["P", "2a", 0.4434, 0.3018, 0.513], ["O", "2a", 0.1393, 0.3256, 0.5245], ["O", "2a", 0.3616, 0.3711, 0.2849], ["O", "2a", 0.5257, 0.1306, 0.5294], ["O", "2a", 0.5702, 0.2847, 0.0113], ["O", "2a", 0.7869, 0.3891, 0.7205]], "relaxed_in": "r²SCAN+U+rVV10 (U = 2.5 eV on Fe)", "starting_structure": "a calculated one from the Materials Project"}, "values": {"lines_allowed_by_symmetry": 81, "strongest_line_cm-1": null, "strongest_line_percent_of_area": null, "strongest_line_efficiency_1e-9_per_cm_per_sr": null, "total_efficiency_1e-9_per_cm_per_sr": null, "lines": [{"frequency_cm-1": 89, "symmetry": "A′", "kinetic_energy_and_motion": "O 68%, N 22%; turns PO₄ groups"}, {"frequency_cm-1": 98, "symmetry": "A″", "kinetic_energy_and_motion": "O 55%, P 21%; shifts PO₄ groups"}, {"frequency_cm-1": 117, "symmetry": "A′", "kinetic_energy_and_motion": "O 39%, N 35%"}, {"frequency_cm-1": 121, "symmetry": "A″", "kinetic_energy_and_motion": "O 46%, N 19%, P 17%"}, {"frequency_cm-1": 127, "symmetry": "A′", "kinetic_energy_and_motion": "O 46%, Fe 27%"}, {"frequency_cm-1": 138, "symmetry": "A″", "kinetic_energy_and_motion": "O 66%, Fe 20%"}, {"frequency_cm-1": 143, "symmetry": "A″", "kinetic_energy_and_motion": "O 57%, Fe 32%"}, {"frequency_cm-1": 153, "symmetry": "A′", "kinetic_energy_and_motion": "N 37%, O 32%, H 21%"}, {"frequency_cm-1": 172, "symmetry": "A′", "kinetic_energy_and_motion": "O 32%, Fe 28%, N 28%"}, {"frequency_cm-1": 175, "symmetry": "A″", "kinetic_energy_and_motion": "O 33%, N 29%, Fe 21%"}, {"frequency_cm-1": 181, "symmetry": "A′", "kinetic_energy_and_motion": "O 50%, Fe 42%"}, {"frequency_cm-1": 184, "symmetry": "A″", "kinetic_energy_and_motion": "O 65%, Fe 16%"}, {"frequency_cm-1": 188, "symmetry": "A″", "kinetic_energy_and_motion": "N 39%, H 25%, Fe 18%"}, {"frequency_cm-1": 198, "symmetry": "A′", "kinetic_energy_and_motion": "O 59%, N 28%"}, {"frequency_cm-1": 200, "symmetry": "A″", "kinetic_energy_and_motion": "O 73%"}, {"frequency_cm-1": 222, "symmetry": "A″", "kinetic_energy_and_motion": "N 53%, O 19%, H 16%; shifts NH₄ groups"}, {"frequency_cm-1": 224, "symmetry": "A′", "kinetic_energy_and_motion": "Fe 43%, O 37%"}, {"frequency_cm-1": 230, "symmetry": "A′", "kinetic_energy_and_motion": "O 51%, N 20%"}, {"frequency_cm-1": 237, "symmetry": "A″", "kinetic_energy_and_motion": "O 76%, H 15%; shifts H₂O groups"}, {"frequency_cm-1": 249, "symmetry": "A′", "kinetic_energy_and_motion": "O 64%"}, {"frequency_cm-1": 255, "symmetry": "A″", "kinetic_energy_and_motion": "O 70%"}, {"frequency_cm-1": 264, "symmetry": "A′", "kinetic_energy_and_motion": "O 66%, P 18%"}, {"frequency_cm-1": 278, "symmetry": "A′", "kinetic_energy_and_motion": "O 65%, Fe 18%; stretches Fe–O"}, {"frequency_cm-1": 283, "symmetry": "A″", "kinetic_energy_and_motion": "O 51%, Fe 29%"}, {"frequency_cm-1": 298, "symmetry": "A″", "kinetic_energy_and_motion": "O 72%, Fe 21%; stretches Fe–O"}, {"frequency_cm-1": 300, "symmetry": "A′", "kinetic_energy_and_motion": "O 68%, Fe 23%; stretches Fe–O"}, {"frequency_cm-1": 316, "symmetry": "A″", "kinetic_energy_and_motion": "Fe 57%, O 28%; stretches Fe–O"}, {"frequency_cm-1": 364, "symmetry": "A″", "kinetic_energy_and_motion": "H 73%, N 16%; turns NH₄ groups"}, {"frequency_cm-1": 412, "symmetry": "A′", "kinetic_energy_and_motion": "H 49%, O 45%"}, {"frequency_cm-1": 412, "symmetry": "A″", "kinetic_energy_and_motion": "O 80%; bends PO₄ groups"}, {"frequency_cm-1": 424, "symmetry": "A′", "kinetic_energy_and_motion": "O 51%, H 43%"}, {"frequency_cm-1": 434, "symmetry": "A″", "kinetic_energy_and_motion": "H 56%, O 39%"}, {"frequency_cm-1": 439, "symmetry": "A′", "kinetic_energy_and_motion": "H 77%, O 20%; turns NH₄ groups"}, {"frequency_cm-1": 460, "symmetry": "A′", "kinetic_energy_and_motion": "O 64%, H 29%; bends PO₄ groups"}, {"frequency_cm-1": 470, "symmetry": "A′", "kinetic_energy_and_motion": "H 53%, O 44%"}, {"frequency_cm-1": 472, "symmetry": "A″", "kinetic_energy_and_motion": "H 67%, O 29%; turns H₂O groups"}, {"frequency_cm-1": 487, "symmetry": "A″", "kinetic_energy_and_motion": "O 65%, H 34%; bends PO₄ groups"}, {"frequency_cm-1": 520, "symmetry": "A′", "kinetic_energy_and_motion": "H 97%; turns NH₄ groups"}, {"frequency_cm-1": 541, "symmetry": "A′", "kinetic_energy_and_motion": "O 76%, P 19%; bends PO₄ groups"}, {"frequency_cm-1": 545, "symmetry": "A″", "kinetic_energy_and_motion": "O 71%, P 23%; bends PO₄ groups"}, {"frequency_cm-1": 555, "symmetry": "A′", "kinetic_energy_and_motion": "O 66%, P 23%; bends PO₄ groups"}, {"frequency_cm-1": 562, "symmetry": "A″", "kinetic_energy_and_motion": "O 65%, P 21%; bends PO₄ groups"}, {"frequency_cm-1": 581, "symmetry": "A″", "kinetic_energy_and_motion": "H 90%; turns NH₄ groups"}, {"frequency_cm-1": 619, "symmetry": "A′", "kinetic_energy_and_motion": "O 69%, P 23%; bends PO₄ groups"}, {"frequency_cm-1": 640, "symmetry": "A″", "kinetic_energy_and_motion": "O 66%, P 22%; bends PO₄ groups"}, {"frequency_cm-1": 788, "symmetry": "A″", "kinetic_energy_and_motion": "H 93%; turns H₂O groups"}, {"frequency_cm-1": 798, "symmetry": "A′", "kinetic_energy_and_motion": "H 89%; turns H₂O groups"}, {"frequency_cm-1": 839, "symmetry": "A′", "kinetic_energy_and_motion": "H 97%; turns H₂O groups"}, {"frequency_cm-1": 844, "symmetry": "A″", "kinetic_energy_and_motion": "H 94%; turns H₂O groups"}, {"frequency_cm-1": 912, "symmetry": "A′", "kinetic_energy_and_motion": "O 70%, P 30%; stretches P–O"}, {"frequency_cm-1": 924, "symmetry": "A″", "kinetic_energy_and_motion": "O 84%; stretches P–O"}, {"frequency_cm-1": 945, "symmetry": "A′", "kinetic_energy_and_motion": "O 84%, P 15%; stretches P–O"}, {"frequency_cm-1": 960, "symmetry": "A″", "kinetic_energy_and_motion": "O 68%, P 28%; stretches P–O"}, {"frequency_cm-1": 1017, "symmetry": "A″", "kinetic_energy_and_motion": "O 57%, P 41%; stretches P–O antisymmetrically"}, {"frequency_cm-1": 1048, "symmetry": "A′", "kinetic_energy_and_motion": "O 60%, P 39%; stretches P–O antisymmetrically"}, {"frequency_cm-1": 1078, "symmetry": "A″", "kinetic_energy_and_motion": "O 58%, P 40%; stretches P–O antisymmetrically"}, {"frequency_cm-1": 1104, "symmetry": "A′", "kinetic_energy_and_motion": "O 54%, P 42%; stretches P–O antisymmetrically"}, {"frequency_cm-1": 1424, "symmetry": "A′", "kinetic_energy_and_motion": "H 89%; bends NH₄ groups"}, {"frequency_cm-1": 1470, "symmetry": "A″", "kinetic_energy_and_motion": "H 88%; bends NH₄ groups"}, {"frequency_cm-1": 1471, "symmetry": "A′", "kinetic_energy_and_motion": "H 88%; bends NH₄ groups"}, {"frequency_cm-1": 1472, "symmetry": "A″", "kinetic_energy_and_motion": "H 88%; bends NH₄ groups"}, {"frequency_cm-1": 1523, "symmetry": "A′", "kinetic_energy_and_motion": "H 87%; bends NH₄ groups"}, {"frequency_cm-1": 1565, "symmetry": "A″", "kinetic_energy_and_motion": "H 89%; bends NH₄ groups"}, {"frequency_cm-1": 1589, "symmetry": "A′", "kinetic_energy_and_motion": "H 93%; bends H₂O groups"}, {"frequency_cm-1": 1593, "symmetry": "A″", "kinetic_energy_and_motion": "H 92%; bends H₂O groups"}, {"frequency_cm-1": 1713, "symmetry": "A″", "kinetic_energy_and_motion": "H 100%; bends NH₄ groups"}, {"frequency_cm-1": 1723, "symmetry": "A″", "kinetic_energy_and_motion": "H 100%; bends NH₄ groups"}, {"frequency_cm-1": 1741, "symmetry": "A′", "kinetic_energy_and_motion": "H 99%; bends NH₄ groups"}, {"frequency_cm-1": 1802, "symmetry": "A′", "kinetic_energy_and_motion": "H 100%; bends NH₄ groups"}, {"frequency_cm-1": 2982, "symmetry": "A′", "kinetic_energy_and_motion": "H 91%; stretches N–H antisymmetrically"}, {"frequency_cm-1": 2987, "symmetry": "A″", "kinetic_energy_and_motion": "H 91%; stretches N–H antisymmetrically"}, {"frequency_cm-1": 3030, "symmetry": "A′", "kinetic_energy_and_motion": "H 91%; stretches N–H antisymmetrically"}, {"frequency_cm-1": 3057, "symmetry": "A″", "kinetic_energy_and_motion": "H 98%; stretches N–H"}, {"frequency_cm-1": 3104, "symmetry": "A′", "kinetic_energy_and_motion": "H 97%; stretches N–H"}, {"frequency_cm-1": 3132, "symmetry": "A″", "kinetic_energy_and_motion": "H 91%; stretches N–H antisymmetrically"}, {"frequency_cm-1": 3435, "symmetry": "A′", "kinetic_energy_and_motion": "H 95%; stretches O–H"}, {"frequency_cm-1": 3438, "symmetry": "A″", "kinetic_energy_and_motion": "H 95%; stretches O–H"}, {"frequency_cm-1": 3456, "symmetry": "A′", "kinetic_energy_and_motion": "H 94%; stretches N–H antisymmetrically"}, {"frequency_cm-1": 3461, "symmetry": "A″", "kinetic_energy_and_motion": "H 93%; stretches N–H antisymmetrically"}, {"frequency_cm-1": 3544, "symmetry": "A′", "kinetic_energy_and_motion": "H 94%; stretches O–H"}, {"frequency_cm-1": 3545, "symmetry": "A″", "kinetic_energy_and_motion": "H 94%; stretches O–H"}], "optical_modes_by_where_symmetry_allows_them": {"Raman and infrared": "40A′ + 41A″"}}, "ground_state": {"method": "r²SCAN+U+rVV10", "program": "dft", "energy_above_hull_meV_per_atom": 0, "magnetic_order": "antiferromagnetic"}, "notes_on_the_results": {"notes": ["The lines' areas aren't calculated. The DFT code gives a magnet's only in a GGA, and in PBEsol without a U this one has no gap, or almost none.", "Its harmonic spectrum, by frozen waves, leaves it unsettled whether any mode is imaginary. The lowest came out at 13i cm⁻¹ at q = (0, 1/2, 1/3).", "The remaining notes are on the crystal's structure and ground state.", "The crystal's relaxation began in space group Pmn2_1 with 28 atoms in the primitive cell, and didn't keep that symmetry.", "The lowest calculated mixture of competing phases rests on the fitted energy of Fe, with which that metal's compounds are usually off by 0.1 eV for each of its atoms, and seldom by over 0.3. Alloys and other metal-rich compounds of Fe are left out in r²SCAN+U+rVV10, and one of them might lower the mixture."]}, "run_times": {"this_property": ["r²SCAN+U+rVV10 finite-difference Γ-point phonons with their ground state (56 atoms, 24 k-points, spin-polarised): 60 min on 16 vCPUs (AMD EPYC).", "PBEsol single point (56 atoms, 24 k-points, spin-polarised): 16 s on 16 vCPUs (Intel Xeon).", "Together these used 16 vCPU-hours."]}}